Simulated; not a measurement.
{"formula": "KNd2CuS4", "space_group": "Cmcm", "property": "effective masses", "method": {"name": "r²SCAN without spin–orbit coupling or phonons, as the bare bands' conductivity masses, averaged over each edge's carriers at 300 K", "program": "Our DFT code and BoltzTraP2 26.3.1"}, "notes": ["A carrier's mass is the harmonic mean over directions.", "The distance to the next band is the least at one k-point, among the states within 0.1 eV of the edge.", "Real 4f levels, which are left out, can lie within the gap, and then take the place of a band edge.", "Coordinates of k are in the reciprocal axes of the conventional cell.", "The remaining notes are on the crystal's structure and ground state.", "Nd is calculated as trivalent, with its 4f electrons held in the core, so their moment and levels are left out. Its PAW file is pslibrary's, regenerated with an added f projector that was set by agreement with VASP.", "r²SCAN puts Cu's and Ag's filled d levels too high, so such a compound's gap is typically 0.6 to 1.1 eV too narrow, and can close."], "caution": "Some of these results are doubtful; see the notes after them.", "structure": {"cell": {"a": 4.067, "b": 13.876, "c": 14.003}, "sites": [["K", "4c", 0, 0.1068, 0.25], ["Nd", "8f", 0, 0.3652, 0.0622], ["Cu", "4c", 0, 0.8371, 0.25], ["S", "4a", 0, 0, 0], ["S", "4c", 0, 0.4294, 0.25], ["S", "8f", 0, 0.2634, 0.6159]], "relaxed_in": "r²SCAN", "starting_structure": "a measured one from the Crystallography Open Database"}, "values": {"electron_mass_mₑ": 0.64, "electron_masses_by_direction_mₑ": {"along a": 0.32, "along b": 0.9, "along c": 2.5}, "electron_density_of_states_mass_mₑ": 0.88, "effective_density_of_conduction_states_at_300_K_per_cm3": 2.1e+19, "conduction_bottom_at": "zone-boundary point k = (0, 1, 0)", "distance_to_the_next_conduction_band_eV": 0.0, "hole_mass_mₑ": 1.3, "hole_masses_by_direction_mₑ": {"along a": 0.6, "along c": 1.8, "along b": 6.4}, "hole_density_of_states_mass_mₑ": 1.6, "effective_density_of_valence_states_at_300_K_per_cm3": 5e+19, "valence_top_at": "Γ", "distance_to_the_next_valence_band_eV": 0.02}, "ground_state": {"method": "r²SCAN", "program": "our DFT code", "energy_above_hull_meV_per_atom": 0, "magnetic_order_without_4f_moments": "none"}, "notes_on_the_results": {"notes": ["The gap of these bands, 1.06 eV, is well under HSE06's, 1.80, so their edges may be other states than the real ones, or have other shapes."], "on_the_method": {"known_error": "These bands' gap is far from HSE06's, which our tests don't cover, and a light band's mass can then be off by a factor of two or more."}}, "run_times": {"this_property": ["Our DFT code, r²SCAN single point with band energies, 6 runs (16 atoms, 24 k-points): from 9 s (bands at 40 k-points) to 23 s (bands at 320 k-points) on 16 vCPUs (AMD EPYC), summing to 97 s.", "BoltzTraP2, band interpolation and Boltzmann transport (16 atoms, 7 bands, 463 irreducible k-points): 18 s on 4 vCPUs (AMD EPYC).", "Together these used 27 vCPU-minutes."]}}